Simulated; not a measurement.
{"formula": "ZnSiO3", "space_group": "C2/c", "property": "point defect", "of": {"defect": "Zn on Si's site"}, "method": {"name": "HSE06 supercell at one k-point, with the atoms held where r²SCAN left them after a search in PBEsol, and corrected for its size", "program": "VASP 6.6.1, with our DFT code for the band gap and the permittivities, and pydefect 0.10.1 for the correction", "known_error": "This sort of defect wasn't checked systematically, but donors' levels deeper than 0.1 eV were 0.3 eV from measured ones on average, and anion vacancies' 0.5 eV; it binds localised holes less deeply than our study in r²SCAN, by up to 2 eV in the widest gaps."}, "notes": ["Charges from +2 to −2 were calculated, in a supercell of 80 atoms whose images lie 9.8 Å apart. There, at one mean-value k-point, away from Γ, VASP relaxed 13 defect structures with PBEsol, and then, with r²SCAN, the best at each charge that the defect held. A relaxation stops, often at its first step in the second functional, once it is predicted to gain under 4 meV more in the first or 8 meV in the second, and that gain is counted. One that runs out of steps may have up to 50 meV left. The size correction (after Kumagai and Oba) uses a static permittivity of 6.1 to 9.9 by axis.", "This Zn has no valence electron left to give once the defect's charge is −2, so at 0 the further holes are on the host's atoms, some of which may have formed a new bond. Only the nearest neighbours are listed, so longer bonds may be left out.", "The remaining notes are on the crystal's structure and ground state.", "The measured crystal that matches it was made under high pressure, and may be only metastable at normal pressure.", "The gap in r²SCAN is typically 20 to 30% too narrow, by our tests."], "caution": "Some of these results are doubtful; see the notes after them.", "values": {"host_band_gap_eV": 5.54, "stable_charges": [0, -1, -2], "further_charges_may_be_stable": true, "transition_levels": [{"charges": "0/-1", "above_valence_band_eV": 1.81, "below_conduction_band_eV": 3.73}, {"charges": "-1/-2", "above_valence_band_eV": 2.22, "below_conduction_band_eV": 3.32}]}, "structure": {"cell": {"a": 9.8, "b": 9.204, "c": 5.294, "beta": 111.72}, "sites": [["Zn", "4e", 0, 0.109, 0.25], ["Zn", "4e", 0, 0.766, 0.25], ["Si", "8f", 0.1976, 0.4154, 0.2334], ["O", "8f", 0.1207, 0.2606, 0.1253], ["O", "8f", 0.1231, 0.0865, 0.644], ["O", "8f", 0.1448, 0.4735, 0.4737]], "relaxed_in": "r²SCAN", "starting_structure": "a measured one from the Crystallography Open Database"}, "ground_state": {"method": "r²SCAN", "program": "our DFT code", "energy_above_hull_meV_per_atom": 28, "magnetic_order": "none"}, "notes_on_the_results": {"notes": ["VASP then ran HSE06 on four of the defect's structures and on the perfect cell, with the atoms held. Those are the states that were stable in r²SCAN or might become so, and the hybrid hasn't tested any other charge. The valence-band top is the perfect cell's highest level, moved by r²SCAN's step from its k-point to the true top, and the gap of 5.5 eV is HSE06's by our DFT code.", "As the Fermi level rises through the gap, the defect's charge goes from 0 to −1, then −2. (0/−1) lies 1.81 eV above the valence-band top and 3.73 eV below the conduction-band bottom. (−1/−2) lies 2.22 eV above the valence-band top and 3.32 eV below the conduction-band bottom. No positive state was found to be stable in the gap.", "Counting from the valence-band top, the study from r²SCAN's energies, in the same gap, has (0/−1) unsettled at 1.06 eV; (−1/−2) at 2.76 eV. That study's energy at a charge of −1 isn't plain r²SCAN's, whose self-interaction tends to spread a carrier. The trapped hole's energy is taken from its orbital, as calculated in the same structure without that carrier.", "At a charge of −2, it has 4 O at 1.87 to 1.99 Å, where Si had 4 O at 1.63 Å, and lies 0.3 Å off the site, and one O atom has moved 0.8 Å away from the defect's site. At a charge of −1, with one unpaired electron and 83% of the atoms' spin on one O, it has 4 O at 1.88 to 1.95 Å, where Si had 4 O at 1.63 Å, and lies 0.3 Å off the site, and one O atom has moved 0.8 Å away from the defect's site. At a charge of 0, it has 3 O at 1.84 to 1.93 Å, where Si had 4 O at 1.63 Å (of which 1 O is now 2.32 Å away), and lies 0.7 Å off the site, and 2 O atoms have moved 1.0 to 1.2 Å off their sites.", "With self-interaction taken out, the study in r²SCAN traps a hole 2.76 eV from the valence-band top, at a charge of −1. Methods can differ by half an eV or more on such a carrier, even on one structure.", "At a charge of +1, r²SCAN's own state would be stable. It is left out, since this method can't put a further hole's energy on the same footing as the trapped first one's, so the defect may well turn positive.", "HSE06 often makes so wide a gap too narrow, by a few tenths of an eV or, in the widest, by over 2 eV, so levels may lie further from one edge or both than is given, and one just inside the true gap may be missed."]}, "run_times": {"this_property": ["Our DFT code, r²SCAN single point (20 atoms, 45 k-points): 14 s on 4 vCPUs (Intel Xeon Platinum 8259CL).", "Our DFT code, HSE06 single point with band energies (20 atoms, 24 k-points, bands at 1 k-point): 40 s on 16 vCPUs (AMD EPYC).", "Our DFT code, r²SCAN single point with band energies (20 atoms, 90 k-points, bands at 4 k-points): 15 s on 4 vCPUs (AMD EPYC).", "Our DFT code, r²SCAN DFPT Γ-point phonons, permittivity and Born charges with their ground state (20 atoms, 45 k-points, further k-points of its own for the field's response): 4 s on one H100 GPU.", "pydefect, finite-size charge corrections, 24 runs: 2 to 4 s each on 4 vCPUs (AMD EPYC), summing to 63 s.", "Its runs, timed or not, include those on the perfect crystal, and the semilocal search for the defect's structures."]}}